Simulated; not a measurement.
{"formula": "Pb2ScTaO6", "space_group": "Fm-3m", "property": "Bader charges", "method": {"name": "r²SCAN, with Bader's analysis of the density", "program": "our DFT code", "known_error": "In our tests on over 100 crystals, our DFT code's and VASP's mean charges of an element differed by 0.01 e in the median, and by about 0.3 e at most, in perchlorates, where our DFT code's match a calculation with all the electrons."}, "notes": ["A Bader charge is not an oxidation state: in a salt it's usually smaller, and in an alloy it also counts how the atoms share the space.", "Our own script averages the atoms' charges, and gives any maximum of the density on a bond between two like atoms of a non-metal or metalloid to those atoms.", "The values leave out spin–orbit coupling.", "The remaining notes are on the crystal's structure and ground state.", "A real form can lie above another if it is made at high pressure or temperature. DFT can also misrank two forms, as r²SCAN puts rutile above anatase, and hcp Co above bcc.", "In a wide-gap oxide of Ti, V, Nb, Ta, Mo or W, the gap in r²SCAN is typically 0 to 15% below the measured edge of absorption, by our tests.", "With spin–orbit coupling a gap in r²SCAN is usually too narrow, so it needn't be nearer the real one than the gap without."], "structure": {"cell": {"a": 8.132}, "sites": [["Pb", "8c", 0.25, 0.25, 0.25], ["Sc", "4a", 0, 0, 0], ["Ta", "4b", 0.5, 0.5, 0.5], ["O", "24e", 0.2563, 0, 0]], "relaxed_in": "r²SCAN", "starting_structure": "a calculated one from the Materials Project"}, "values": {"mean_charges_e": {"Pb": 1.43, "Sc": 2.12, "Ta": 3.01, "O": -1.33}, "mean_basin_volumes_Å3": {"Pb": 20.2, "Sc": 8.0, "Ta": 8.7, "O": 12.9}}, "ground_state": {"method": "r²SCAN", "program": "our DFT code", "energy_above_hull_meV_per_atom": 37, "magnetic_order": "none"}, "notes_on_the_results": {"notes": ["The remaining notes are on the crystal's structure and ground state.", "Another structure of this formula, one from our own calculations in space group R3, lies 25 meV per atom below the crystal."]}, "run_times": {"this_property": ["Our DFT code, r²SCAN single point with Bader charges (10 atoms, 7×7×7 k-mesh): 9 s on 4 vCPUs (AMD EPYC)."]}}